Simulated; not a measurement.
{"formula": "C8H7N3O3S", "space_group": "P-1", "property": "orbital make-up of the electronic states", "method": {"name": "r²SCAN+rVV10, with Löwdin's projections of the states", "program": "our DFT code", "known_error": "In our tests on 61 crystals, our DFT code and VASP agreed within 0.05 eV on a centre and 1 point on a share nine times in ten, but another choice of orbitals often changes a share by 10 to 60% of itself, and typically moves a centre by 0.1 eV, or by 0.3 for an early metal's d and 0.7 for a metal's p."}, "notes": ["Our DFT code projects the states on free atoms' orbitals, made orthogonal by Löwdin's method, and our own script averages over energy, so counts and shares are approximate.", "A shell's centre is the mean energy of the middle 80% of its filled states, over all its element's atoms, and its marks are the means around their 10% and 90% points. Its count includes its share of the bonds, so a formally empty shell has one too.", "Energies are from the valence-band top, and states are counted down to −12 eV. A shell may have gaps between its marks, so its centre is a mean and needn't be a level. Weight in a distant band can pull a mark far out, and the centre too.", "The shares of the highest filled and the lowest empty state are means over any states that are degenerate with them. Those within 0.3 eV can differ, since a flatter band nearby can outweigh that state.", "The rest of the states lies in shells that aren't named, such as most elements' outer s, or in no orbital, as between the atoms.", "The remaining notes are on the crystal's structure and ground state.", "In a crystal of molecules, the gap in r²SCAN+rVV10 was typically 35 to 45% narrower than by G₀W₀ in our tests."], "caution": "Some of these results are doubtful; see the notes after them.", "structure": {"cell": {"a": 3.811, "b": 9.999, "c": 11.886, "alpha": 104.99, "beta": 96, "gamma": 94.61}, "sites": [["C", "2i", -0.0053, 0.2421, 0.3621], ["C", "2i", -0.0037, 0.1242, 0.4162], ["C", "2i", 0.1108, 0.6323, 0.2255], ["C", "2i", 0.1258, 0.4583, 0.8576], ["C", "2i", 0.119, 0.4409, 0.339], ["C", "2i", 0.2756, 0.9226, 0.0943], ["C", "2i", 0.2559, 0.7706, 0.2143], ["C", "2i", 0.2696, 0.5946, 0.8517], ["H", "2i", 0.111, 0.0372, 0.3621], ["H", "2i", 0.1884, 0.9107, 0.002], ["H", "2i", 0.1509, 0.1572, 0.503], ["H", "2i", 0.2258, 0.4271, 0.935], ["H", "2i", 0.184, 1.0141, 0.1506], ["H", "2i", 0.273, 0.9149, 0.5763], ["H", "2i", 0.5629, 0.9291, 0.1111], ["O", "2i", 0.1192, 0.7973, 0.1171], ["O", "2i", 0.4826, 0.8459, 0.2882], ["O", "2i", 0.5067, 0.6692, 0.9219], ["N", "2i", 0.115, 0.6369, 0.7552], ["N", "2i", 0.1955, 0.7654, 0.7399], ["N", "2i", 0.1912, 0.3675, 0.4139], ["S", "2i", 0.2966, 0.6096, 0.357]], "relaxed_in": "r²SCAN+rVV10", "starting_structure": "a measured one from the Crystallography Open Database"}, "values": {"filled_shells": {"C 2p": {"electrons_per_atom": 2.5, "centre_eV": -5.3, "lower_mark_eV": -9.4, "upper_mark_eV": -1.9}, "H 1s": {"electrons_per_atom": 0.7, "centre_eV": -4.98, "lower_mark_eV": -9.3, "upper_mark_eV": -2.6}, "O 2p": {"electrons_per_atom": 4.4, "centre_eV": -3.7, "lower_mark_eV": -7.4, "upper_mark_eV": -1.0}, "N 2p": {"electrons_per_atom": 3.4, "centre_eV": -4.29, "lower_mark_eV": -10.2, "upper_mark_eV": -0.8}, "S 3p": {"electrons_per_atom": 3.7, "centre_eV": -3.71, "lower_mark_eV": -8.1, "upper_mark_eV": -0.3}}, "shares_within_0.3_eV_of_the_valence_band_top_percent": {"S 3p": 32, "N 2p": 29, "C 2p": 24, "O 2p": 13, "H 1s": 1, "the rest": 1}, "shares_within_0.3_eV_of_the_conduction_band_bottom_percent": {"C 2p": 58, "O 2p": 22, "S 3p": 13, "N 2p": 4, "H 1s": 1, "the rest": 3}, "shares_of_the_highest_filled_state_percent": {"S 3p": 36, "N 2p": 25, "C 2p": 24, "O 2p": 13, "H 1s": 1, "the rest": 1}, "shares_of_the_lowest_empty_state_percent": {"C 2p": 57, "O 2p": 21, "S 3p": 15, "N 2p": 4, "H 1s": 1, "the rest": 3}}, "ground_state": {"method": "r²SCAN+rVV10", "program": "our DFT code", "energy_above_hull_meV_per_atom": 276, "magnetic_order": "none"}, "notes_on_the_results": {"notes": ["What a shell has below the lowest energy that is counted, as in the 2s bands of N, O and F, is left out, so its count can be short. That limit may run through a band here, so the marks and centres of N 2p may depend on it.", "The remaining notes are on the crystal's structure and ground state.", "Its volume ends 8% smaller than in the measured structure from which it began. The calculation leaves out thermal and zero-point expansion."]}, "run_times": {"this_property": ["Our DFT code, r²SCAN+rVV10 single point with density of states (44 atoms, 63 k-points, 450-point k-mesh for the density of states): 99 s on 16 vCPUs (AMD EPYC)."]}}